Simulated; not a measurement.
{"formula": "LaInO3", "space_group": "Pnma", "property": "surface energy and band edges", "of": {"face": "(1 0 0)", "termination": "2 O, with LaO at 0.89 Å beneath it as cut"}, "method": {"name": "r²SCAN on a slab, with HSE06 for the band edges that are marked so", "program": "dft", "known_error": "In our tests on ten faces, ionisation energies were on average 0.4 eV off in HSE06 and 0.8 in r²SCAN, and up to 1.1 and 1.7 too low (MgO), and seven faces' affinities 0.3 and 0.4 eV off on average, and up to 0.9 and 1.2; the surface energy is untested."}, "notes": ["The band edges are the crystal's own, and leave out the face's states in the gap.", "The cut breaks 12.7 La–O (2.50 to 2.72 Å) and 8.5 In–O (2.17 Å) bonds per nm², for the two new faces together.", "The slab is bare and stoichiometric. A learned potential (PET-OMat) chose its cut and starting positions, from which r²SCAN relaxed it, with its middle held. A reconstruction may have been missed.", "The remaining notes are on the crystal's structure and ground state.", "The gap in r²SCAN is typically 20 to 30% too narrow, by our tests."], "caution": "The crystal's structure or ground state is in some doubt; see the notes after the results.", "values": {"surface_energy_J_per_m2": 1.17, "ionisation_energy_eV": 6.1, "electron_affinity_eV": 2.61, "ionisation_energy_hse06_eV": 6.68, "electron_affinity_hse06_eV": 2.37, "gap_at_face_eV": 2.76, "filled_surface_states_above_valence_top_eV": 0.18, "empty_surface_states_below_conduction_bottom_eV": 0.55, "tensile_surface_stress_averaged_over_directions_N_per_m": 1.0, "outer_atoms_move_out_from_slab_middle_A": {"O": -0.31}}, "structure": {"cell": {"a": 5.949, "b": 8.252, "c": 5.734}, "sites": [["La", "4c", 0.0533, 0.25, 0.4845], ["In", "4a", 0, 0, 0], ["O", "4c", 0.4552, 0.25, 0.6129], ["O", "8d", 0.1984, 0.5598, 0.6961]], "relaxed_in": "r²SCAN", "starting_structure": "a measured one from the Crystallography Open Database", "slab": {"atoms": 60, "thickness_A": 17.8, "surface_cell": {"a": 5.73, "b": 8.25, "gamma": 90.0}}}, "ground_state": {"method": "r²SCAN", "program": "dft", "energy_above_hull_meV_per_atom": 0, "magnetic_order": "none"}, "notes_on_the_results": {"notes": ["The remaining notes are on the crystal's structure and ground state.", "Only estimates put some other structures of this formula higher, so one may still be lower. They rest partly on a stored DFT result in the DFT code's r²SCAN, and partly on structures that a learned potential relaxed, and DFT didn't."]}, "run_times": {"this_property": ["The learned potential PET-OMat, screening and relaxations of candidate slabs, 5 runs (at most 128 atoms): from 65 s (1 face) to 11 min (13 faces) on 16 vCPUs, summing to 16 min.", "r²SCAN relaxation in a fixed cell, 8 runs (6 k-points, cell with vacuum): from 65 s (40 atoms, 5 steps) to 19 min (100 atoms, 7 steps) on 16 vCPUs, summing to 44 min.", "r²SCAN single point, 11 runs: from 7 s (20 atoms, 60 k-points) to 65 s (40 atoms, 12 k-points, cell with vacuum) on 4 vCPUs (AMD EPYC), summing to 6.0 min.", "r²SCAN single point, 11 runs: from 37 s (20 atoms, 800 k-points) to 6.5 min (60 atoms, 100 k-points, cell with vacuum) on 16 vCPUs, summing to 25 min.", "r²SCAN single point (120 atoms, 50 k-points, cell with vacuum): 24 min on 32 vCPUs (Intel Xeon).", "r²SCAN single point with band energies, 4 runs (cell with vacuum): from 2.1 min (60 atoms, 12 k-points, bands at 22 k-points) to 20 min (100 atoms, 8 k-points, bands at 18 k-points) on 16 vCPUs, summing to 30 min.", "r²SCAN single point with band energies (20 atoms, 24 k-points, bands at 1 k-point): 6 s on 4 vCPUs (AMD EPYC).", "HSE06 single point with band energies (20 atoms, 24 k-points, bands at 2 k-points): 1.9 min on 16 vCPUs (AMD EPYC).", "HSE06 single point, 4 runs (6 k-points, cell with vacuum): from 11 min (40 atoms) to 2.9 h (60 atoms) on 16 vCPUs, summing to 3.4 h.", "Together these used 99 vCPU-hours.", "These runs were for 6 cuts of its faces together."]}}